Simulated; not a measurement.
{"step": "Si2H6* → 2 SiH3*", "covered_by": "CH2CHCH2*, 4 in the cell, or 2.5 a nm²", "face": "IrSi(011)", "about": "Part of a network of reactions for the thermal atomic layer deposition of IrSi on itself. The slab was cut from the crystal at rev-vdW-DF2's lattice (a = 5.556, b = 3.295, c = 6.265 Å), and is 7.4 Å thick, with its lowest 50% of atoms held and Si outermost. In rev-vdW-DF2 it had the lowest surface energy, by only 1 to 3%, of 38 endings of 9 low-index faces that aren't polar, each in its smallest cell, at chemical potentials midway between those of the film's equilibria with its two neighbouring solids. In rev-vdW-DF2's tests of this slab with Cl, CO and an adatom, a finer k-mesh than the energies' moved an energy of adsorption by up to 0.03 eV (1.6%), and more held layers by 0.07 eV (4.1%), where the percentages are of those energies' mean size.", "method": "Plane-wave PAW DFT in our DFT code. rev-vdW-DF2 made the structures and vibrations, from starts that learned potentials proposed, and r²SCAN+rVV10, optB88-vdW and RPBE are single points on those structures. optB88-vdW is close kin to rev-vdW-DF2, so their agreement shows little. RPBE has no dispersion, so it binds large fragments too weakly, to the slab and to each other. A star marks what is adsorbed. Energies are electronic, with no zero-point energy unless they say so. PET-MAD ran with D3 dispersion. The slab is Ir48Si48, with its lowest 48 atoms held, in a cell of 1.57 nm² by 25 Å, with a dipole correction. Its k-mesh is 2×2 shifted for structures and 2×2 shifted for energies, which are extrapolated from a Gaussian smearing of 0.2 eV. Each energy had a search for lower electronic states. rev-vdW-DF2's also tested for a magnet, and the other methods have spin only where it found one. In a bond or a structure the slab's atoms are marked (s) and the layer's (l), and z is from the slab's highest atom under the layer alone. Atoms count as bonded within 1.22 times the sum of their covalent radii plus 0.1 Å, and hollows of different stacking aren't told apart. Wavenumbers are with the slab held still, so by the reduced mass the stretch of a bond to one of its atoms is too low, by up to about half where that atom is much the lighter. The layer is held still too, so the stretch of a heavy atom's bond to one of its light atoms can be several times too low. The layer's copies are spectators, and whatever the equation names is added to them. Every structure has that same count, which stay whole on the slab but are arranged anew, and its energy is taken against the layer alone, as its own search arranged it, which needn't be the lowest way. What is added can squeeze the spectators into the rest of a small cell, which can cost more than on a wide face at this coverage. Only a metal atom that is added, bare or in a complex, may bond to spectators, and not if one of its ligands is their like. Any other bond to one counts as another species, and so as another step. Whether such a layer would form, or last at a process's temperature, isn't tested here. Each reactant and product is at its lowest found, in a cell of its own with the whole layer. But Si2H6* was sought by landing the free molecule, so a lower form may lie behind a barrier. A path may pass through such a form, and the values still count from the given one.", "the_layer_alone_in_rev-vdW-DF2": {"copies_by_their_bonds": {"C to 1 Ir; C to 1 Si (×2)": 4}}, "search": "The learned potential PET-MAD began 36 scans and 80 guesses with the bonds half made, and refined the lowest. DFT tried 2 of its lowest paths, and a lower one may exist. Moves between sites, of the spectators too, are taken to be faster than the step.", "known_errors": ["Against 15 barriers of small molecules on Ru, Rh, Ir and NiAl, derived from measurements (three are those of functionals that match molecular beams, one of them RPBE), the mean absolute error was 0.41 eV (46% of the mean size) in rev-vdW-DF2, 0.50 (55%) in r²SCAN+rVV10, 0.35 (39%) in optB88-vdW and 0.16 (18%) in RPBE. On average rev-vdW-DF2 put the 7 from the gas 0.56 eV (77%) too low, the 5 splittings on the surface 0.29 eV (31%) too low and the 3 recombinations 0.28 eV (22%) too high. In rev-vdW-DF2, 29 differences between them of over 0.2 eV (0.87 on average) were 58% off, and 86% had the right sign. So rev-vdW-DF2 missed our pass mark (0.2 eV and 25%, with differences under 50% off and 85% right in sign). RPBE met it. Trends between faces are barely tested. No measured case had a halogen, a precursor or a large ligand, or was on Mo or a silicide.", "That check is of clean faces. Among spectators only two values were checked, water's binding among O on Ru and CO's barrier to burning among O on Rh (with 0.44 of a layer, against the measured 0.5), and the mean absolute error was 0.18 eV (20% of the mean size) in rev-vdW-DF2, 0.33 (37%) in r²SCAN+rVV10, 0.18 (21%) in optB88-vdW and 0.27 (30%) in RPBE. These are too few for a pass.", "A lower arrangement may exist. A fragment that is no step's reactant has seldom had such a start.", "Of 161 random states and tops on covered faces, a search twice as long from another seed found one lower by over 0.1 eV for 29 (18%), by 1.12 eV at most, and only a higher one for 25. It found one for 1 of the 2 that had none.", "In 14 random cases with no spin in the narrower cells, VASP's r²SCAN+rVV10 gave the saddles' heights over their two ends within 0.008 eV of this program's on average (1.0% of their mean size), and 0.04 eV at worst."], "outcome": "On the lowest proposed path DFT couldn't converge this step's saddle, so the barrier is only an estimate, which may be too high or too low. The top is no stationary point: DFT relaxed it with its reacting coordinates held where PET-MAD's path was highest, and with springs on any other bond within the adsorbate that was about to part. ", "reaction_energy_eV": {"covered": {"rev-vdW-DF2": -2.98, "r²SCAN+rVV10": -3.4, "optB88-vdW": -2.63, "RPBE": -1.9, "range": "1.50 eV, 55% of their mean size (0.77 eV without RPBE)", "signs": "agree"}}, "in_rev-vdW-DF2": {"apart": {"Si2H6*": "it lies clear of the slab", "SiH3*": "Si to 2 Ir; H to 1 Ir"}, "at_the_top": {"bonds_to_the_slab_Å": {"H3–Ir(s)": [1.86]}, "own_bonds_Å": {"Si1–H2": 1.51, "Si1–H3": 1.56, "Si1–H4": 1.49, "Si1–Si5": 2.34, "Si5–H6": 1.5, "Si5–H7": 1.54, "Si5–H8": 1.49}, "bader_charge_e": 0.04, "bader_charges_e": {"Si1": 1.82, "H2": -0.64, "H3": -0.54, "H4": -0.64, "Si5": 1.9, "H6": -0.64, "H7": -0.58, "H8": -0.64}, "work_function_eV": {"the_layer_alone": 4.29, "with_it": 4.27}, "wavenumbers_cm-1": "46i 100 105 129 155 275 309 413 429 497 569 593 709 815 841 890 899 991 1686 1754 2059 2082 2170 2176", "to_the_nearest_spectators_Å": ["Si5–H(l) 2.60", "Si5–H(l) 2.79", "H4–H(l) 2.82"]}}, "notes": ["Si2H6* is bound differently on the clean face (H to 1 Ir), so the two faces' values are of unlike states.", "The clean face's top is no saddle.", "The two faces' tops are bound in unlike ways, so their difference includes a change of path.", "In RPBE the reactant lies above the free molecule at this structure, so barriers and rates from that state mean little there."], "doubts": ["The barrier to getting through the layer from the gas has no estimate here, and may be what limits this step.", "Some of these results are doubtful; see the notes after them."], "notes_on_the_results": {"doubts": ["On PET-MAD 16 of 56 starts of Si2H6* broke up, so it may split where it reaches the slab, as most of those starts put it in a ready hole in the layer. Its state is only the lowest that stayed whole.", "In rev-vdW-DF2 3 of 5 starts of Si2H6* on the clean face didn't stay as they were. The lowest of those became SiH2SiH2* + 2 H*, 1.15 eV below the given state, which may be short-lived.", "On PET-MAD 13 of 40 starts of Si2H6* on the clean face broke up, so it may split as it lands. Its state is only the lowest that stayed whole."]}, "run_times": ["a search for a fragment's layers with the learned potential PET-MAD (208 atoms): 10,047 s on 16 vCPUs (AMD EPYC).", "anneals by molecular dynamics, and relaxations with a learned potential, and not DFT (128 atoms): 137 s on one shared H100.", "relaxations with a learned potential, and not DFT (128 atoms): 2 s on one shared H100.", "rev-vdW-DF2 relaxation of a slab in our DFT code, 4 runs (128 atoms): 119 to 173 s each on 16 vCPUs (AMD EPYC).", "rev-vdW-DF2 single point on a slab in our DFT code, with a search for lower electronic states, 3 runs (128 to 136 atoms): 147 to 431 s each on 16 vCPUs (AMD EPYC, Intel Xeon).", "a search for a fragment's poses with the learned potential PET-MAD (104 atoms): 330 s on 16 vCPUs (Intel Xeon).", "a search for a step's saddles with the learned potential PET-MAD, 2 runs (104 to 136 atoms): 4,207 to 4,697 s each on 16 vCPUs (AMD EPYC, Intel Xeon).", "a search for a fragment's poses among spectators with the learned potential PET-MAD (136 atoms): 470 s on 16 vCPUs (AMD EPYC).", "rev-vdW-DF2 search for a saddle and its ends in our DFT code, with the learned potential PET-MAD choosing the steps (136 atoms): 6,934 s on 16 vCPUs (Intel Xeon).", "r²SCAN+rVV10 single point on a slab in our DFT code, with a search for lower electronic states, 2 runs (128 to 136 atoms): 227 to 257 s each on 16 vCPUs (AMD EPYC, Intel Xeon).", "optB88-vdW single point on a slab in our DFT code, with a search for lower electronic states, 2 runs (128 to 136 atoms): 58 to 91 s each on 16 vCPUs (AMD EPYC, Intel Xeon).", "RPBE single point on a slab in our DFT code, with a search for lower electronic states, 2 runs (128 to 136 atoms): 38 to 70 s each on 16 vCPUs (AMD EPYC, Intel Xeon).", "rev-vdW-DF2 force constants of an adsorbate by finite differences in our DFT code, 2 runs (136 atoms): 385 to 622 s each on 16 vCPUs (AMD EPYC, Intel Xeon)."]}